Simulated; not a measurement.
{"fragment": "Al(C2H5)F", "formula": "AlC2H5F", "face": "NiAl(110)", "about": "Part of a network of reactions for the thermal atomic layer deposition of NiAl on itself. The slab was cut from the crystal at rev-vdW-DF2's lattice (a = 2.881 Å), and is 6.2 Å thick, with its lowest 50% of atoms held and Al and Ni outermost. In rev-vdW-DF2 it had the lowest surface energy of 8 endings of 5 low-index faces that aren't polar, each in its smallest cell, at chemical potentials midway between those of the film's equilibria with its two neighbouring solids. In rev-vdW-DF2's tests of this slab with Cl, CO and an adatom, a finer k-mesh than the energies' moved an energy of adsorption by up to 0.02 eV (1.2%), a wider cell (where the site was the same) by 0.01 eV (1.1%), and more held layers by 0.04 eV (2.9%), where the percentages are of those energies' mean size.", "method": "Plane-wave PAW DFT. rev-vdW-DF2 made the structures and vibrations, from starts that learned potentials proposed, and r²SCAN+rVV10, optB88-vdW and RPBE are single points on those structures. optB88-vdW is close kin to rev-vdW-DF2, so their agreement shows little, and RPBE has no dispersion, so it binds large fragments too weakly. A star marks what is adsorbed. Each fragment is alone in its cell on a clean face, where a film that grows is crowded and rough. Energies are electronic, with no zero-point energy unless they say so. The slab is Al32Ni32, with its lowest 32 atoms held, in a cell of 0.94 nm² by 25 Å, with a dipole correction. Its k-mesh is 2×2 shifted for structures and 3×3 for energies, which are extrapolated from a Gaussian smearing of 0.2 eV. Each energy had a search for lower electronic states. rev-vdW-DF2's also tested for a magnet, and the other methods have spin only where it found one. Free molecules and solids were relaxed in rev-vdW-DF2 too, in cells and meshes of their own, and each method has one cutoff for them and the slab. Atoms count as bonded within 1.22 times the sum of their covalent radii plus 0.1 Å, and hollows of different stacking aren't told apart. Wavenumbers are with the slab held still, so by the reduced mass the stretch of a bond to one of its atoms is too low, by up to about half where that atom is much the lighter.", "search": "The learned potential PET-MAD relaxed 112 starts, which were made by docking it at random sites. It then tried 64 changes to the lowest. Another learned potential relaxed 144 more starts. DFT relaxed 5 of the proposed structures.", "known_errors": ["Against 9 binding energies of H, O and small molecules on Ru, Rh and Ir, derived from measurements, the mean absolute error was 0.33 eV (29% of the mean size) in rev-vdW-DF2, 0.49 (43%) in r²SCAN+rVV10, 0.33 (29%) in optB88-vdW and 0.29 (25%) in RPBE. In rev-vdW-DF2, all of them were too strong. RPBE's error is mostly that of NH₃ and two alkanes, which it binds too weakly or not at all. In rev-vdW-DF2, 7 differences between them of over 0.2 eV (0.61 on average) were 25% off, and 100% had the right sign. So rev-vdW-DF2 missed our pass mark (0.2 eV and 25%, with differences under 50% off and 85% right in sign). Trends between faces are barely tested. No measured case had a halogen, a precursor or a large ligand, or was on Mo or a compound.", "In all 26 whole reactions that were checked against tabulated enthalpies (of metal halides, carbonyls and RuO₄), all four methods put the way from the gaseous precursor to the film too far uphill, by a mean 1.6 to 1.9 eV a molecule (47% to 57% of the mean size). Their spread doesn't show this error, and how it's shared among the steps is unknown.", "A random 75 early fragments were searched again, about three times as hard and from another seed. In rev-vdW-DF2 that found a state over 0.1 eV lower (3% of a mean formation energy) in 6 of them, by at most 0.8 eV. The larger ones among them had had about 50 to 65 starts on PET-MAD, where later ones have 112."], "formation_energy_eV": {"reaction": "Al(solid) + 2 CH4(g) + HF(g) → Al(C2H5)F* + 2 H2(g)", "rev-vdW-DF2": -1.38, "r²SCAN+rVV10": -1.45, "optB88-vdW": -1.6, "RPBE": -0.52, "range": "1.08 eV, 87% of their mean size (0.22 eV without RPBE)", "signs": "agree"}, "in_rev-vdW-DF2": {"bonded": "Al to 2 Al and 2 Ni; F to 1 Al", "bonds_to_the_slab_Å": {"Al1–Ni(s)": [2.46, 2.46], "Al1–Al(s)": [2.75, 2.91], "F9–Al(s)": [1.93]}, "own_bonds_Å": {"Al1–C2": 1.96, "C2–H3": 1.1, "C2–H4": 1.1, "C2–C5": 1.53, "C5–H6": 1.1, "C5–H7": 1.1, "C5–H8": 1.1, "Al1–F9": 1.82}, "bader_charge_e": 0.26, "bader_charges_e": {"Al1": 1.91, "C2": -0.67, "H3": -0.0, "H4": -0.0, "C5": 0.03, "H6": -0.02, "H7": -0.02, "H8": -0.01, "F9": -0.96}, "work_function_eV": {"clean": 4.89, "with_it": 4.65}, "d_band_centre_of_the_bonded_atoms_when_clean_eV": -1.53, "largest_move_of_a_slab_atom_Å": 0.19, "wavenumbers_cm-1": "44 69 76 107 121 140 211 216 262 303 503 577 614 894 932 988 1163 1209 1367 1388 1438 1453 2912 2917 2948 2976 2978", "poses_and_their_eV_above_it_on_the_structures_mesh": [["Al to 2 Al and 2 Ni; F to 1 Al", 0.0], ["Al to 2 Al and 2 Ni; F to 1 Al", 0.04]], "structure_Å": "Al1 0.00 0.00 1.88; C2 0.68 -0.47 3.66; H3 0.87 0.48 4.19; H4 -0.15 -0.96 4.20; C5 1.93 -1.36 3.68; H6 2.78 -0.88 3.17; H7 1.76 -2.32 3.18; H8 2.26 -1.58 4.71; F9 -1.48 1.05 2.04; Al(s) -1.73 1.22 0.13; Al(s) 1.76 -1.25 -0.07; Ni(s) -0.73 -1.17 -0.15; Ni(s) 0.86 1.08 -0.15"}, "run_times": ["a search for a fragment's poses with the learned potential PET-MAD (73 atoms): 568 s on 16 vCPUs (AMD EPYC).", "relaxations with a learned potential, and not DFT (73 atoms): 18 s on one shared H100.", "rev-vdW-DF2 relaxation of a slab, 6 runs (64 to 73 atoms): 23 to 211 s each on 16 vCPUs (AMD EPYC).", "rev-vdW-DF2 single point on a slab, with a search for lower electronic states, 3 runs (64 to 73 atoms): 12 to 361 s each on 16 vCPUs (AMD EPYC).", "r²SCAN+rVV10 single point on a slab, with a search for lower electronic states, 2 runs (64 to 73 atoms): 68 to 140 s each on 16 vCPUs (AMD EPYC).", "optB88-vdW single point on a slab, with a search for lower electronic states, 2 runs (64 to 73 atoms): 25 to 46 s each on 16 vCPUs (AMD EPYC).", "RPBE single point on a slab, with a search for lower electronic states, 2 runs (64 to 73 atoms): 17 to 46 s each on 16 vCPUs (AMD EPYC).", "rev-vdW-DF2 force constants of an adsorbate by finite differences in the DFT code, 2 runs (73 atoms): 347 to 559 s each on 16 vCPUs (AMD EPYC)."]}